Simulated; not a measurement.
{"formula": "Y3AgAl2", "space_group": "P4/mmm", "property": "orbital make-up of the electronic states", "method": {"name": "r²SCAN, with Löwdin's projections of the states", "program": "our DFT code", "known_error": "In our tests on 61 crystals, our DFT code and VASP agreed within 0.05 eV on a centre and 1 point on a share nine times in ten, but another choice of orbitals often changes a share by 10 to 60% of itself, and typically moves a centre by 0.1 eV, or by 0.3 for an early metal's d and 0.7 for a metal's p."}, "notes": ["Our DFT code projects the states on free atoms' orbitals, made orthogonal by Löwdin's method, and our own script averages over energy, so counts and shares are approximate.", "A shell's centre is the mean energy of the middle 80% of its filled states, over all its element's atoms, and its marks are the means around their 10% and 90% points. Its count includes its share of the bonds, so a formally empty shell has one too.", "Energies are from the Fermi level, and states are counted down to −12 eV, or −17 for Y 4d and Al 3p. A shell may have gaps between its marks, so its centre is a mean and needn't be a level. Weight in a distant band can pull a mark far out, and the centre too.", "Densities of states are of both spins, and are converged to about 5%, except beside narrow peaks and in dips. Those at the Fermi level are averaged over about 0.1 eV, so beside a steep edge they take in its tail.", "The rest of the states lies in shells that aren't named, such as most elements' outer s, or in no orbital, as between the atoms. Most metals' empty p shells aren't projected on, so their neighbours' counts and shares take in part of that weight.", "The d shell of Y is wide enough to take in part of the neighbours' states, so its weight in the filled states and at the Fermi level can be too high."], "structure": {"cell": {"a": 3.527, "c": 11.401}, "sites": [["Y", "1a", 0, 0, 0], ["Y", "2g", 0, 0, 0.3337], ["Ag", "1d", 0.5, 0.5, 0.5], ["Al", "2h", 0.5, 0.5, 0.1694]], "relaxed_in": "r²SCAN", "starting_structure": "a calculated one from the Alexandria database"}, "values": {"filled_shells": {"Y 4d": {"electrons_per_atom": 2.2, "centre_eV": -1.94, "lower_mark_eV": -5.1, "upper_mark_eV": -0.3}, "Ag 4d": {"electrons_per_atom": 9.7, "centre_eV": -5.18, "lower_mark_eV": -5.5, "upper_mark_eV": -4.7}, "Al 3p": {"electrons_per_atom": 2.3, "centre_eV": -2.03, "lower_mark_eV": -4.8, "upper_mark_eV": -0.5}}, "states_at_the_fermi_level_per_eV_per_atom": 0.6, "mean_states_per_eV_per_atom_in_ranges_from_the_fermi_level": {"−1.5 to 0 eV": 0.59, "−0.3 to 0 eV": 0.62, "0 to 0.3 eV": 0.48, "0 to 1.5 eV": 0.8}, "shares_at_the_fermi_level_percent": {"Y 4d": 72, "Al 3p": 15, "Ag 4d": 3, "the rest": 10}, "states_at_the_fermi_level_per_eV_per_atom_of_its_element": {"Y 4d": 0.86, "Ag 4d": 0.093, "Al 3p": 0.27}}, "ground_state": {"method": "r²SCAN", "program": "our DFT code", "energy_above_hull_meV_per_atom": 27, "magnetic_order": "none"}, "notes_on_the_results": {"notes": ["Within 1.5 eV of the Fermi level the density of states, per eV and atom and averaged over about 0.1 eV, is highest (1.20) at +1.05 eV. Within 1.5 eV of the Fermi level it is lowest (0.42) at −1.25 eV."]}, "run_times": {"this_property": ["Our DFT code, r²SCAN single point with density of states (6 atoms, 300 k-points, 2,166-point k-mesh for the density of states): 26 s on 4 vCPUs (AMD EPYC)."]}}